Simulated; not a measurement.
{"formula": "InSe", "space_group": "C2/m", "property": "refractive index and optical absorption", "method": {"name": "r²SCAN+rVV10 by independent particles, moved to HSE06's gap, without excitons, local fields, phonons or spin–orbit coupling", "program": "dft", "known_error": "In our tests on 54 crystals with direct gaps over 1.2 eV, it missed the refractive index measured below the gap by 3% on average, while Abbe numbers were about a quarter too high, and absorption near the edge was often only half the measured."}, "notes": ["Local fields would lower the index and the absorption most for light polarised perpendicular to its layers. In our tests on four layered semiconductors, that index less the one within the layers was 0.2 to 0.6 too high, so a large birefringence may be half the real one, and a small one many times too small or of the wrong sign.", "The onsets share the error of HSE06's gap. In our tests on 150 semiconductors to which it gave 1 to 4 eV, HSE06 missed the measured gap by 0.3 eV on average, and was up to about 1 eV too narrow in ionic ones.", "Coordinates of k are in the reciprocal axes of the conventional cell.", "The remaining notes are on the crystal's structure and ground state.", "A crystal with this formula and space group has been made, but this one began from another, predicted structure, and needn't have the same arrangement of atoms.", "The gap in r²SCAN+rVV10 is typically 20 to 30% too narrow, by our tests."], "caution": "Some of these results are doubtful; see the notes after them.", "values": {"refractive_index_at_long_wavelengths": 2.79, "electronic_permittivity": 7.77, "refractive_index_at_589_nm": 3.26, "refractive_index_at_589_nm_by_polarisation": {"along b": 2.85, "at 19° from c": 3.11, "at 13° from a": 3.76}, "birefringence_at_long_wavelengths": 0.371, "birefringence_at_589_nm": 0.905, "abbe_number": null, "onset_of_direct_absorption_at_1_per_μm_eV": 1.96, "onset_above_band_gap_eV": 0.06, "onset_of_direct_absorption_at_10_per_μm_eV": 2.67, "direct_absorption_at_589_nm_per_μm": 3.8, "efficiency_of_an_ideal_solar_cell_0.5_μm_thick_by_direct_absorption_percent": 22.6}, "measured": ["Measured on InSe (R3m): electronic permittivity 7.4 (in the basal plane).", "Measured on InSe (layered, R3m): electronic permittivity 7 (along c, reflectivity)."], "structure": {"cell": {"a": 11.366, "b": 4.035, "c": 6.113, "beta": 121.91}, "sites": [["In", "4i", 0.1393, 0, 0.0792], ["Se", "4i", 0.1883, 0, 0.6856]], "relaxed_in": "r²SCAN+rVV10", "starting_structure": "a calculated one from the Alexandria database"}, "ground_state": {"method": "r²SCAN+rVV10", "program": "dft", "energy_above_hull_meV_per_atom": 36, "magnetic_order": "none"}, "notes_on_the_results": {"notes": ["Every transition is moved up by 0.36 eV, which makes the least direct gap 1.94 eV, as in HSE06. The band gap in HSE06 is 1.90 eV, and without phonons nothing is absorbed between the two.", "The transition across r²SCAN+rVV10's least direct gap, at a point near k = (0.73, 0, −0.08), is allowed: its Kane energy 2|p|²/m is 3.69 eV, as a mean over polarisations.", "Some polarisation reaches 1 per μm at 1.94 eV, and at 2.54 eV all of them do, a spread of 0.60 eV. The first polarisation lies nearly perpendicular to the bc plane and the last along b, 90° apart.", "Up to 9 eV, the mean ε₂, smoothed by 0.1 eV, has peaks of 11 at 3.5 eV and 14 at 4.7 eV.", "Light of 589 nm lies above the direct gap, so the index there is the real part of a complex one, which we haven't tested and which can change fast with the wavelength. The mean index rises by 0.2157 from 656 to 486 nm, for an Abbe number of 10.5, which doesn't count, since the crystal absorbs at or near those wavelengths.", "Sunlight (AM1.5G) offers 17.1 mA/cm² above the band gap of 1.90 eV, of which a film 500 nm thick on a mirror, with no reflection at its front, absorbs 15.4. With only the radiative loss of a perfect absorber with that gap, a film's efficiency would be 22.6%.", "The remaining notes are on the crystal's structure and ground state.", "The crystal lies 36 meV per atom above another structure of this formula, one from the Materials Project in space group R3m."]}, "run_times": {"this_property": ["HSE06 single point with band energies (4 atoms, 80 k-points, bands at 4 k-points): 15 s on 16 vCPUs (AMD EPYC).", "r²SCAN+rVV10 single point with independent-particle optics, 2 runs (4 atoms, 135 k-points): 12 s (1 k-point for the optics, 9 empty bands) and 3.9 min (22 empty bands, k·p interpolation between the k-points) on 4 vCPUs (AMD EPYC).", "Together these used 21 vCPU-minutes."]}}